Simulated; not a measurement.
{"series": "A metal's adatom takes a ligand from the terrace and desorbs (the metal and its face: Nb on Nb(110); the element that it takes: Cl; the atoms of that element that it already has: 1; the atoms of that element on the cell's terrace: 4)", "what_changes": "its other ligands, which are O atoms", "about": "These values are gathered from the members' own records, and the series may have further members that aren't given here. A pair of members is compared in the methods that have both. The methods disagree on it if two put it in opposite orders, each by more than any stated margin, and it's otherwise too close to tell if one is within that margin. Signs are counted likewise. A percentage is null where the mean size is within the margin. Agreement between methods doesn't show that they're right.", "quantities": [{"quantity": "the barrier to the ligand's uptake, from the lowest earlier minimum, in eV", "methods_and_checks": ["Plane-wave PAW DFT on slabs in the DFT code, with no zero-point terms. A learned potential proposed the structures, r²SCAN+rVV10 converged them, and any other method is a single point on those. This sort of step hasn't been checked against measurements. In a related check of 14 measured bonds of H, O, Cl and I atoms to metals, r²SCAN+rVV10 overbound by a mean 12% (28% in the four with a halogen), where RPBE erred by 5%. RPBE has no dispersion term, so can put a state that dispersion binds, as it does a large adsorbed molecule, far too high. The methods' agreement is therefore also counted without it. Each member's path starts from just one arrangement. So a difference of several tenths of an eV, or as much as a barrier itself, may only reflect the side from which the ligand comes, or a missed path."], "members": [{"member": "0", "note": "Its own record lists a doubt. One of its adsorbed product's ligands still sits in a hollow of the terrace. The barrier's saddle is that of the approach across the terrace, with the new bond's atoms still 3.8 Å apart. Its path ends 0.27 eV above the lowest adsorbed product found.", "r²SCAN+rVV10": 0.48, "rev-vdW-DF2": 0.42, "RPBE": 0.38}, {"member": "1", "note": "Its own record lists a doubt.", "r²SCAN+rVV10": 0.57, "rev-vdW-DF2": 0.51, "RPBE": 0.52}], "agreement": {"margin": 0.03, "all methods but RPBE": {"on_each_member's_sign": {"agree": 2, "disagree": 0}, "on_each_pair's_order": {"agree": 1, "disagree": 0}}, "all methods": {"on_each_member's_sign": {"agree": 2, "disagree": 0}, "on_each_pair's_order": {"agree": 1, "disagree": 0}}, "rev-vdW-DF2 against r²SCAN+rVV10": {"on_each_member's_sign": {"agree": 2, "disagree": 0}, "on_each_pair's_order": {"agree": 1, "disagree": 0}, "mean_difference": -0.06, "mean_absolute_difference_as_percent_of_the_mean_size": 11.4, "mean_absolute_difference_in_changes_between_members_as_percent_of_their_mean_size": 0.0}, "RPBE against r²SCAN+rVV10": {"on_each_member's_sign": {"agree": 2, "disagree": 0}, "on_each_pair's_order": {"agree": 1, "disagree": 0}, "mean_difference": -0.075, "mean_absolute_difference_as_percent_of_the_mean_size": 14.3, "mean_absolute_difference_in_changes_between_members_as_percent_of_their_mean_size": 55.6}}}, {"quantity": "the reaction energy of the ligand's uptake, to the lowest adsorbed product found, in eV", "methods_and_checks": ["Plane-wave PAW DFT on slabs in the DFT code, with no zero-point terms. A learned potential proposed the structures, r²SCAN+rVV10 converged them, and any other method is a single point on those. This sort of step hasn't been checked against measurements. In a related check of 14 measured bonds of H, O, Cl and I atoms to metals, r²SCAN+rVV10 overbound by a mean 12% (28% in the four with a halogen), where RPBE erred by 5%. RPBE has no dispersion term, so can put a state that dispersion binds, as it does a large adsorbed molecule, far too high. The methods' agreement is therefore also counted without it."], "members": [{"member": "0", "note": "Its own record lists a doubt. One of its adsorbed product's ligands still sits in a hollow of the terrace.", "r²SCAN+rVV10": 0.01, "rev-vdW-DF2": -0.03, "RPBE": -0.03}, {"member": "1", "note": "Its own record lists a doubt.", "r²SCAN+rVV10": 0.37, "rev-vdW-DF2": 0.34, "RPBE": 0.34}], "agreement": {"margin": 0.03, "all methods but RPBE": {"on_each_member's_sign": {"agree": 1, "disagree": 0, "too_close_to_tell": 1}, "on_each_pair's_order": {"agree": 1, "disagree": 0}}, "all methods": {"on_each_member's_sign": {"agree": 1, "disagree": 0, "too_close_to_tell": 1}, "on_each_pair's_order": {"agree": 1, "disagree": 0}}, "rev-vdW-DF2 against r²SCAN+rVV10": {"on_each_member's_sign": {"agree": 1, "disagree": 0, "too_close_to_tell": 1}, "on_each_pair's_order": {"agree": 1, "disagree": 0}, "mean_difference": -0.035, "mean_absolute_difference_as_percent_of_the_mean_size": 18.4, "mean_absolute_difference_in_changes_between_members_as_percent_of_their_mean_size": 2.8}, "RPBE against r²SCAN+rVV10": {"on_each_member's_sign": {"agree": 1, "disagree": 0, "too_close_to_tell": 1}, "on_each_pair's_order": {"agree": 1, "disagree": 0}, "mean_difference": -0.035, "mean_absolute_difference_as_percent_of_the_mean_size": 18.4, "mean_absolute_difference_in_changes_between_members_as_percent_of_their_mean_size": 2.8}}}, {"quantity": "the desorption energy of the lowest adsorbed product found, in eV", "methods_and_checks": ["Plane-wave PAW DFT on slabs in the DFT code, with no zero-point terms. A learned potential proposed the structures, r²SCAN+rVV10 converged them, and any other method is a single point on those. This sort of step hasn't been checked against measurements. In a related check of 14 measured bonds of H, O, Cl and I atoms to metals, r²SCAN+rVV10 overbound by a mean 12% (28% in the four with a halogen), where RPBE erred by 5%. RPBE has no dispersion term, so can put a state that dispersion binds, as it does a large adsorbed molecule, far too high. The methods' agreement is therefore also counted without it."], "members": [{"member": "0", "note": "Its own record lists a doubt. One of its adsorbed product's ligands still sits in a hollow of the terrace.", "r²SCAN+rVV10": 5.35, "rev-vdW-DF2": 5.32, "RPBE": 3.69}, {"member": "1", "note": "Its own record lists a doubt.", "r²SCAN+rVV10": 5.47, "rev-vdW-DF2": 4.99, "RPBE": 3.05}], "agreement": {"margin": 0.03, "all methods but RPBE": {"on_each_member's_sign": {"agree": 2, "disagree": 0}, "on_each_pair's_order": {"agree": 0, "disagree": 1}}, "all methods": {"on_each_member's_sign": {"agree": 2, "disagree": 0}, "on_each_pair's_order": {"agree": 0, "disagree": 1}}, "rev-vdW-DF2 against r²SCAN+rVV10": {"on_each_member's_sign": {"agree": 2, "disagree": 0}, "on_each_pair's_order": {"agree": 0, "disagree": 1}, "mean_difference": -0.255, "mean_absolute_difference_as_percent_of_the_mean_size": 4.7, "mean_absolute_difference_in_changes_between_members_as_percent_of_their_mean_size": 375.0}, "RPBE against r²SCAN+rVV10": {"on_each_member's_sign": {"agree": 2, "disagree": 0}, "on_each_pair's_order": {"agree": 0, "disagree": 1}, "mean_difference": -2.04, "mean_absolute_difference_as_percent_of_the_mean_size": 37.7, "mean_absolute_difference_in_changes_between_members_as_percent_of_their_mean_size": 633.3}}}, {"quantity": "the reaction energy, to the product in the gas, in eV", "methods_and_checks": ["Plane-wave PAW DFT on slabs in the DFT code, with no zero-point terms. A learned potential proposed the structures, r²SCAN+rVV10 converged them, and any other method is a single point on those. This sort of step hasn't been checked against measurements. In a related check of 14 measured bonds of H, O, Cl and I atoms to metals, r²SCAN+rVV10 overbound by a mean 12% (28% in the four with a halogen), where RPBE erred by 5%. RPBE has no dispersion term, so can put a state that dispersion binds, as it does a large adsorbed molecule, far too high. The methods' agreement is therefore also counted without it."], "members": [{"member": "0", "note": "Its own record lists a doubt. One of its adsorbed product's ligands still sits in a hollow of the terrace.", "r²SCAN+rVV10": 5.36, "rev-vdW-DF2": 5.29, "RPBE": 3.65}, {"member": "1", "note": "Its own record lists a doubt.", "r²SCAN+rVV10": 5.84, "rev-vdW-DF2": 5.33, "RPBE": 3.4}], "agreement": {"margin": 0.03, "all methods but RPBE": {"on_each_member's_sign": {"agree": 2, "disagree": 0}, "on_each_pair's_order": {"agree": 1, "disagree": 0}}, "all methods": {"on_each_member's_sign": {"agree": 2, "disagree": 0}, "on_each_pair's_order": {"agree": 0, "disagree": 1}}, "rev-vdW-DF2 against r²SCAN+rVV10": {"on_each_member's_sign": {"agree": 2, "disagree": 0}, "on_each_pair's_order": {"agree": 1, "disagree": 0}, "mean_difference": -0.29, "mean_absolute_difference_as_percent_of_the_mean_size": 5.2, "mean_absolute_difference_in_changes_between_members_as_percent_of_their_mean_size": 91.7}, "RPBE against r²SCAN+rVV10": {"on_each_member's_sign": {"agree": 2, "disagree": 0}, "on_each_pair's_order": {"agree": 0, "disagree": 1}, "mean_difference": -2.08, "mean_absolute_difference_as_percent_of_the_mean_size": 37.1, "mean_absolute_difference_in_changes_between_members_as_percent_of_their_mean_size": 152.1}}}]}